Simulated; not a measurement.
{"formula": "MgTiNiCu", "space_group": "F-43m", "property": "plasma frequency and Fermi velocity", "method": {"name": "r²SCAN", "program": "The DFT code and BoltzTraP2 26.3.1", "known_error": "In our tests on 28 metals, its plasma frequencies missed the measured ones by 13% in the median and were mostly too high, most of all in the magnets Fe and FeSn, at 1.7 and 2.6 times the measured."}, "notes": ["BoltzTraP2 interpolated the bands from 120 irreducible k-points. The sums over the Fermi surface are at 300 K, without spin–orbit coupling. The plasma frequency is Drude's, unscreened. All electrons are taken to have one mean free path λ, which isn't calculated. Correlations that make electrons heavier are left out."], "values": {"plasma_frequency_eV": 4.58, "rms_fermi_velocity_1e5_m_per_s": 3.76, "resistivity_times_mean_free_path_1e-16_ohm_m2": 9.17}, "structure": {"cell": {"a": 6.05}, "sites": [["Mg", "4a", 0, 0, 0], ["Ti", "4b", 0.5, 0.5, 0.5], ["Ni", "4c", 0.25, 0.25, 0.25], ["Cu", "4d", 0.75, 0.75, 0.75]], "relaxed_in": "r²SCAN", "starting_structure": "a calculated one from the Alexandria database"}, "ground_state": {"method": "r²SCAN", "program": "dft", "energy_above_hull_meV_per_atom": 95, "magnetic_order": "none"}, "notes_on_the_results": {"notes": ["On their own k-mesh, these sums have 0.79 states per eV and atom at the Fermi level."]}, "run_times": {"this_property": ["r²SCAN single point with band energies, 3 runs (4 atoms, 9×9×9 k-mesh): from 11 s (bands at 56 k-points) to 17 s (bands at 320 k-points) on 4 vCPUs, summing to 41 s.", "BoltzTraP2, band interpolation and Boltzmann transport, 2 runs (4 atoms, 3 bands): 6 s (56 irreducible k-points) and 6 s (120 irreducible k-points) on 4 vCPUs (AMD EPYC).", "Together these used 3.5 vCPU-minutes."]}}